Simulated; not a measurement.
{"material": "amorphous SiO₂/largely crystalline HfO₂ with an oxide layer of 75% Li and 25% Ta", "family": "dipole layers between amorphous silica and largely crystalline hafnia", "design": {"dopant": "Ta", "codopant": "Li", "share": 75}, "added_cations_1e14_per_cm2": {"Li": 5.44, "Ta": 1.81}, "method": "Learned potentials made this structure. NEP89 quenched the two films, and PET-MAD relaxed them, and then, with every mass set to 25 u, melted the middle of the stack at 5000 K, held it at 3200 K for 4.5 ps, cooled it to 1400 K in 9 ps and then to 100 K, and relaxed it. r²SCAN at 500 eV (PAW, Γ point, dipole correction) then relaxed it for up to 12 steps, towards 0.12 eV/Å. Atoms tagged 0 stayed where the potentials put them, and those tagged 2 moved as one body. The undoped stacks' and crystalline oxides' values were calculated beforehand in the DFT code, with the same PAW files. A threshold shift is the vacuum step of a blank, which is the same stack with a layer of HfO₂, less this stack's.", "check_against_measurements": "This method missed its check: for six elements, differences between mean shifts were 0.32 V off, where 0.25 was allowed and predicting no change gives 0.44. That supports a large change's direction, and not its size. The other quantities are unchecked. No measured shift was compared for Li.", "limits": "There is no silicon channel, gate metal or fixed charge, and the layer was put at the interface by hand. The potentials have no explicit long-range electrostatics. PET-MAD's energies favour large dipoles more than r²SCAN's do, so it probably exaggerates differences between layers. The slab's free faces can set its gap. The melt's height is fixed by an assumed volume for each oxide, which the added thickness mostly repeats.", "note": "This is one small glass. Its step scatters from glass to glass by 0.6 to 1.2 V, depending on the layer, so only the mean of many is a prediction. A state's shares are as the DFT code divides it among the atoms, and another division would give other shares.", "zero_of_the_shifts": "The blank only adds HfO₂ to HfO₂, which should shift nothing, yet its vacuum step lies 0.26 ± 0.05 V from that of the stack with no layer, for an unknown cause. So the zero of these shifts is unsure by about that much, and those from the blank were mostly more negative than the measured ones.", "threshold_shift_of_all_cells_V": {"mean": -0.899, "standard_error": 0.077, "cells": 127, "mean_from_the_stack_with_no_layer": -0.644}, "r2SCAN": {"vacuum_step_hafnia_less_silica_eV": -1.028, "slab_gap_eV": 3.257, "highest_filled_state_shares": {"Si": 0.03, "O": 0.92, "Hf": 0.0, "Li": 0.05, "Ta": 0.0}, "lowest_empty_state_shares": {"Si": 0.0, "O": 0.39, "Hf": 0.6, "Li": 0.0, "Ta": 0.0}, "threshold_shift_V": -0.588, "largest_force_left_eV_per_angstrom": 0.057, "dopants": {"Li": {"effective_coordination_number": 2.79, "oxygen_bond_angstrom": 1.894, "share_of_its_oxygens_on_Si": 0.82, "share_of_its_oxygens_on_Hf": 0.24}, "Ta": {"effective_coordination_number": 4.77, "oxygen_bond_angstrom": 1.905, "share_of_its_oxygens_on_Si": 0.5, "share_of_its_oxygens_on_Hf": 0.5}}, "Si_O_Si_bridges": 42, "oxygens_on_one_Si": 12, "O_O_bonds": 0}, "structure_from_the_learned_potentials": {"cell_angstrom": [10.5, 10.5, 28.0], "elements": "Si O Si O O O O O O Si O O O O Si Si O Si O Si O O O O Si O Si Si O O Si O O Si Si Si O O O Si O Si O O O Si Si Si Si O O O O O O O O O O O Si Si O O Si O O Si O O O O Hf O O O O O O O O O O O Hf Hf Hf O Hf O O O O O Hf Hf O O Hf O Hf O O O Hf O O O O Hf Hf O O Hf O O O O Hf Hf O O Hf Hf O O Hf O O Hf O O O Hf Hf O O O Hf O Hf O Hf O Li O O O O Ta O Li Li O O Ta Li O Li Li", "tags": "1110101011001010111000011000011000001001101011011110011011100010000111001111212221121112122211122121222212112221222121112112111221111221122122221111111111111111", "positions_angstrom": [[0.86, 9.22, 12.763], [0.035, 0.77, 10.2], [2.049, 7.613, 14.99], [9.895, 1.526, 6.199], [6.585, 2.614, 12.731], [2.95, 8.216, 5.477], [3.585, 8.115, 14.949], [3.954, 6.67, 8.902], [2.142, 2.236, 14.177], [9.289, 0.326, 11.129], [7.539, 0.433, 5.431], [5.524, 9.154, 5.402], [1.31, 7.985, 11.786], [8.316, 4.594, 7.843], [5.403, 8.734, 11.308], [4.426, 3.384, 8.725], [0.309, 4.272, 13.07], [7.232, 4.478, 9.099], [1.862, 2.562, 10.473], [0.412, 2.685, 6.742], [1.203, 8.597, 7.388], [1.874, 0.763, 8.367], [1.94, 2.366, 6.326], [7.288, 5.795, 9.944], [9.613, 5.327, 12.778], [10.326, 4.081, 6.177], [7.068, 9.426, 5.872], [8.041, 10.284, 8.472], [0.317, 2.795, 8.371], [6.022, 8.286, 9.705], [2.922, 0.967, 13.576], [9.375, 7.399, 7.423], [2.1, 6.208, 6.971], [9.219, 7.242, 5.805], [4.06, 9.236, 6.132], [2.875, 1.327, 7.177], [9.898, 9.777, 12.223], [3.12, 4.274, 8.397], [8.546, 5.795, 5.48], [7.821, 2.988, 11.689], [5.878, 10.108, 11.859], [1.636, 7.568, 6.199], [5.641, 7.483, 12.267], [5.764, 4.244, 8.372], [7.454, 3.176, 10.118], [3.217, 2.864, 11.377], [8.265, 1.59, 6.308], [4.485, 8.181, 9.128], [0.661, 7.02, 10.663], [4.44, 3.025, 10.311], [8.103, 10.257, 10.103], [0.289, 7.352, 5.272], [3.415, 0.221, 6.133], [8.354, 4.382, 12.277], [3.874, 8.816, 10.49], [9.588, 9.929, 8.136], [9.133, 6.426, 13.765], [3.731, 1.623, 12.279], [8.782, 1.684, 11.846], [7.849, 1.303, 7.886], [10.303, 8.498, 8.186], [2.657, 5.803, 8.446], [1.588, 6.089, 9.665], [7.112, 9.356, 7.504], [8.732, 4.411, 6.299], [4.313, 8.902, 7.683], [8.168, 8.371, 5.271], [1.014, 1.708, 9.377], [1.912, 10.438, 12.802], [10.329, 8.029, 9.707], [4.19, 2.051, 7.822], [7.878, 3.098, 5.806], [4.347, 9.596, 16.187], [4.212, 5.91, 19.098], [10.207, 5.912, 11.314], [0.906, 8.657, 14.315], [0.663, 4.184, 22.728], [6.305, 3.526, 17.957], [4.165, 4.185, 22.728], [0.664, 9.434, 22.729], [9.416, 1.775, 20.719], [5.749, 0.317, 17.199], [0.812, 3.952, 15.671], [7.664, 9.432, 22.728], [9.564, 1.742, 18.593], [4.377, 4.4, 16.892], [7.591, 9.907, 16.767], [4.166, 9.433, 22.728], [5.794, 7.176, 18.538], [5.915, 9.75, 20.909], [5.913, 1.777, 20.719], [9.416, 9.75, 20.908], [7.658, 5.927, 19.008], [7.42, 8.466, 18.416], [2.423, 6.981, 18.489], [2.414, 8.283, 22.299], [4.161, 6.993, 22.666], [3.86, 2.772, 17.975], [9.416, 3.033, 22.301], [9.57, 0.516, 17.031], [4.165, 5.618, 21.198], [7.667, 4.184, 22.729], [7.667, 6.992, 22.669], [4.166, 1.743, 22.676], [9.257, 7.332, 18.525], [2.414, 4.502, 20.91], [2.418, 0.034, 17.062], [4.158, 0.548, 19.2], [9.416, 4.497, 20.906], [5.915, 3.033, 22.302], [9.416, 8.282, 22.3], [7.674, 0.9, 18.937], [0.665, 6.991, 22.673], [4.166, 0.371, 21.203], [2.409, 7.029, 20.715], [1.757, 6.194, 14.342], [0.666, 1.742, 22.674], [7.829, 3.887, 15.344], [7.676, 4.764, 17.18], [0.575, 9.599, 17.281], [2.417, 1.78, 20.721], [6.21, 8.833, 15.76], [0.498, 4.533, 17.481], [2.415, 3.035, 22.303], [0.614, 5.865, 19.071], [0.659, 0.419, 19.06], [2.472, 1.452, 18.546], [5.916, 4.501, 20.911], [5.916, 7.026, 20.717], [5.742, 1.727, 18.593], [5.897, 5.901, 16.93], [4.133, 8.219, 17.91], [9.115, 3.533, 17.899], [7.666, 0.368, 21.201], [0.664, 5.62, 21.199], [0.958, 2.836, 18.432], [9.318, 8.56, 16.756], [7.665, 1.742, 22.671], [0.666, 0.37, 21.202], [0.583, 8.334, 18.788], [7.667, 5.617, 21.199], [9.418, 7.026, 20.717], [5.915, 8.283, 22.299], [2.416, 9.754, 20.912], [1.067, 4.328, 11.302], [3.929, 0.294, 14.627], [5.325, 2.821, 15.625], [2.803, 4.128, 12.251], [1.623, 7.802, 16.59], [1.962, 4.197, 14.2], [3.602, 4.532, 15.109], [5.499, 1.27, 11.805], [9.573, 7.164, 15.323], [9.416, 5.955, 17.014], [7.544, 0.897, 15.279], [6.818, 2.485, 14.691], [6.855, 6.215, 11.706], [2.49, 5.3, 17.386], [5.44, 7.845, 14.066], [7.487, 7.334, 9.125]]}, "structure_after_r2SCAN": {"cell_angstrom": [10.5, 10.5, 28.0], "elements": "Si O Si O O O O O O Si O O O O Si Si O Si O Si O O O O Si O Si Si O O Si O O Si Si Si O O O Si O Si O O O Si Si Si Si O O O O O O O O O O O Si Si O O Si O O Si O O O O Hf O O O O O O O O O O O Hf Hf Hf O Hf O O O O O Hf Hf O O Hf O Hf O O O Hf O O O O Hf Hf O O Hf O O O O Hf Hf O O Hf Hf O O Hf O O Hf O O O Hf Hf O O O Hf O Hf O Hf O Li O O O O Ta O Li Li O O Ta Li O Li Li", "tags": "1110101011001010111000011000011000001001101011011110011011100010000111001111212221121112122211122121222212112221222121112112111221111221122122221111111111111111", "positions_angstrom": [[0.679, 9.113, 12.688], [-0.042, 0.775, 10.199], [1.688, 7.354, 14.778], [9.895, 1.526, 6.199], [6.339, 2.452, 12.509], [2.95, 8.216, 5.477], [3.222, 7.836, 14.744], [3.954, 6.67, 8.902], [1.945, 2.068, 14.033], [9.201, 0.306, 11.108], [7.539, 0.433, 5.431], [5.524, 9.154, 5.402], [1.186, 7.853, 11.782], [8.316, 4.594, 7.843], [5.351, 8.651, 11.335], [4.426, 3.384, 8.725], [0.1, 4.058, 12.778], [7.233, 4.45, 9.087], [1.829, 2.52, 10.433], [0.412, 2.685, 6.742], [1.203, 8.597, 7.388], [1.874, 0.763, 8.367], [1.94, 2.366, 6.326], [7.289, 5.74, 9.972], [9.444, 5.182, 12.561], [10.326, 4.081, 6.177], [7.068, 9.426, 5.872], [8.041, 10.284, 8.472], [0.317, 2.795, 8.371], [6.0, 8.248, 9.731], [2.754, 0.813, 13.444], [9.375, 7.399, 7.423], [2.1, 6.208, 6.971], [9.219, 7.242, 5.805], [4.06, 9.236, 6.132], [2.875, 1.327, 7.177], [9.743, 9.687, 12.151], [3.12, 4.274, 8.397], [8.546, 5.795, 5.48], [7.648, 2.876, 11.607], [5.86, 10.007, 11.909], [1.636, 7.568, 6.199], [5.5, 7.347, 12.235], [5.764, 4.244, 8.372], [7.419, 3.08, 10.014], [3.166, 2.797, 11.344], [8.265, 1.59, 6.308], [4.476, 8.18, 9.128], [0.574, 6.931, 10.612], [4.412, 2.973, 10.302], [8.031, 10.237, 10.085], [0.289, 7.352, 5.272], [3.415, 0.221, 6.133], [8.116, 4.288, 12.19], [3.845, 8.819, 10.48], [9.588, 9.929, 8.136], [8.941, 6.326, 13.489], [3.619, 1.493, 12.196], [8.663, 1.628, 11.852], [7.849, 1.303, 7.886], [10.303, 8.498, 8.186], [2.657, 5.803, 8.446], [1.57, 6.05, 9.649], [7.112, 9.356, 7.504], [8.732, 4.411, 6.299], [4.313, 8.902, 7.683], [8.168, 8.371, 5.271], [0.966, 1.672, 9.361], [1.744, 10.306, 12.663], [10.3, 8.013, 9.696], [4.19, 2.051, 7.822], [7.878, 3.098, 5.806], [3.934, 9.284, 16.022], [3.817, 5.495, 18.785], [10.077, 5.793, 11.126], [0.637, 8.556, 14.236], [0.198, 3.798, 22.445], [5.842, 3.21, 17.779], [3.699, 3.798, 22.445], [0.199, 9.047, 22.446], [8.951, 1.389, 20.436], [5.309, -0.006, 16.968], [0.389, 3.728, 15.391], [7.199, 9.046, 22.445], [9.122, 1.365, 18.309], [3.949, 4.121, 16.798], [7.166, 9.586, 16.599], [3.7, 9.047, 22.446], [5.379, 6.85, 18.257], [5.45, 9.364, 20.626], [5.448, 1.391, 20.436], [8.95, 9.364, 20.625], [7.211, 5.557, 18.748], [7.009, 8.114, 18.245], [1.964, 6.626, 18.237], [1.949, 7.896, 22.016], [3.696, 6.607, 22.383], [3.416, 2.402, 17.742], [8.95, 2.647, 22.018], [9.155, 0.161, 16.74], [3.7, 5.232, 20.915], [7.202, 3.798, 22.446], [7.202, 6.605, 22.386], [3.701, 1.357, 22.393], [8.829, 6.953, 18.279], [1.949, 4.116, 20.627], [1.987, -0.333, 16.784], [3.695, 0.165, 18.922], [8.95, 4.111, 20.623], [5.45, 2.647, 22.019], [8.95, 7.896, 22.017], [7.226, 0.506, 18.628], [0.2, 6.605, 22.39], [3.701, -0.015, 20.92], [1.944, 6.642, 20.432], [1.368, 5.996, 14.04], [0.2, 1.356, 22.392], [7.46, 3.486, 15.115], [7.225, 4.392, 16.928], [0.141, 9.229, 16.989], [1.951, 1.394, 20.438], [5.785, 8.425, 15.684], [0.019, 4.167, 17.227], [1.95, 2.649, 22.02], [0.097, 5.508, 18.808], [0.21, 0.034, 18.778], [2.017, 1.079, 18.271], [5.451, 4.114, 20.628], [5.45, 6.64, 20.434], [5.268, 1.393, 18.342], [5.502, 5.577, 16.664], [3.668, 7.861, 17.717], [8.65, 3.161, 17.665], [7.201, -0.018, 20.918], [0.199, 5.234, 20.916], [0.497, 2.44, 18.109], [8.876, 8.196, 16.537], [7.2, 1.355, 22.388], [0.201, -0.016, 20.919], [0.16, 7.972, 18.519], [7.202, 5.231, 20.916], [8.953, 6.64, 20.434], [5.45, 7.897, 22.016], [1.951, 9.368, 20.629], [1.015, 4.273, 11.106], [3.703, 0.069, 14.491], [4.901, 2.612, 15.4], [2.719, 4.052, 12.208], [1.219, 7.408, 16.364], [1.666, 4.011, 14.033], [3.214, 4.448, 15.023], [5.334, 1.102, 11.506], [9.098, 6.813, 15.173], [8.944, 5.589, 16.74], [7.061, 0.565, 15.11], [6.374, 2.147, 14.471], [6.795, 6.096, 11.767], [1.995, 4.903, 17.248], [5.073, 7.449, 14.025], [7.51, 7.32, 9.236]]}, "run_times": ["melt and quench of 2 cells with the learned potential PET-MAD, 64 runs (160 atoms): 2,686 to 5,239 s each on 4 vCPUs (AMD EPYC, Intel Xeon).", "r²SCAN relaxation, 127 runs (160 atoms): 99 to 911 s each on 16 vCPUs (AMD EPYC, Intel Xeon).", "HSE06 single point, 3 runs (160 atoms): 622 to 738 s each on 16 vCPUs (Intel Xeon)."]}